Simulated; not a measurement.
{"formula": "HfNbCr", "space_group": "Imma", "property": "plasma frequency and Fermi velocity", "method": {"name": "r²SCAN", "program": "The DFT code and BoltzTraP2 26.3.1", "known_error": "In our tests on 28 metals, its plasma frequencies missed the measured ones by 13% in the median and were mostly too high, most of all in the magnets Fe and FeSn, at 1.7 and 2.6 times the measured."}, "notes": ["BoltzTraP2 interpolated the bands from 1116 irreducible k-points. The sums over the Fermi surface are at 300 K, without spin–orbit coupling. The plasma frequency is Drude's, unscreened. All electrons are taken to have one mean free path λ, which isn't calculated. Correlations that make electrons heavier are left out.", "These are the figures of the magnetic order that is given, and can change much with that order.", "The remaining notes are on the crystal's structure and ground state.", "r²SCAN puts the magnetic metals Cr, Fe and Co too low in energy beside many of their compounds, so one that has been made can seem unstable, most of all where that element is among its competing phases.", "r²SCAN can give a metal moments that are too large, or that the real one lacks, and can choose the wrong order."], "structure": {"cell": {"a": 5.303, "b": 5.42, "c": 7.487}, "sites": [["Hf", "4e", 0, 0.25, 0.6221], ["Nb", "4a", 0, 0, 0], ["Cr", "4c", 0.25, 0.25, 0.25]], "relaxed_in": "r²SCAN", "starting_structure": "a calculated one from the Alexandria database"}, "values": {"plasma_frequency_eV": 2.72, "rms_fermi_velocity_1e5_m_per_s": 2.47, "resistivity_times_mean_free_path_1e-16_ohm_m2": 18.0, "lowest_plasma_frequency_eV": 2.16, "highest_plasma_frequency_eV": 3.38, "resistivity_times_mean_free_path_along_best_axis_1e-16_ohm_m2": 12.5, "resistivity_times_mean_free_path_along_worst_axis_1e-16_ohm_m2": 26.6}, "ground_state": {"method": "r²SCAN", "program": "dft", "energy_above_hull_meV_per_atom": 77, "magnetic_order": "antiferromagnetic"}, "notes_on_the_results": {"notes": ["The plasma frequency is 3.38 eV along b, 2.46 along c and 2.16 along a, with a root mean square of 2.72. On their own k-mesh, these sums have 0.83 states per eV and atom at the Fermi level.", "The resistivity times λ is 12.5 × 10⁻¹⁶ Ω m² along b, 20.5 along c and 26.6 along a, with a harmonic mean of 18.0."]}, "run_times": {"this_property": ["r²SCAN single point with band energies, 8 runs (12 atoms, 512 k-points, spin-polarised): from 41 s (bands at 72 k-points) to 85 s (bands at 425 k-points) on 16 vCPUs, summing to 9.2 min.", "BoltzTraP2, band interpolation and Boltzmann transport, 4 runs (12 atoms, 20 bands): from 4 s (72 irreducible k-points) to 11 s (1,116 irreducible k-points) on 4 vCPUs (Intel Xeon), summing to 26 s.", "Together these used 2.5 vCPU-hours."]}}